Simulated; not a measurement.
{"formula": "InP", "space_group": "F-43m", "property": "the band gap in the modified Becke–Johnson potential, a semilocal stand-in for a hybrid", "method": {"name": "the mBJ potential, starting from the crystal as relaxed in r²SCAN+rVV10", "program": "VASP 6.6.1", "run_in": "mBJ", "in_general": "Tran and Blaha's potential (2009) is made for gaps. It is self-consistent on the ground state's structure and magnetic order, without spin–orbit coupling. In our tests against measured gaps, it erred by 0.2 eV without bias for 29 common s–p semiconductors, where r²SCAN was 0.55 too low. mBJ averaged 0.7 too low for wide-gap insulators, 0.4 for empty d shells and 1.3 for copper(I). Open d shells can be far off. VASP gives the potential and its levels, and our own scripts find the band edges.", "caveats": ["The authors of mBJ fitted its two parameters to the measured band gaps of 23 solids, and this crystal may have been among them."]}, "values": {"band_gap_in_mBJ_in_eV": 1.55, "excess_of_the_least_direct_gap_over_the_band_gap_in_mBJ_in_eV": 0}, "structure": {"cell": {"a": 5.886}, "sites": [["In", "4a", 0, 0, 0], ["P", "4c", 0.25, 0.25, 0.25]], "relaxed_in": "r²SCAN+rVV10", "starting_structure": "a measured one from the Crystallography Open Database"}, "notes_on_the_results": {"notes": ["Band gap in mBJ, by VASP, on the structure that r²SCAN+rVV10 gave: 1.55 eV, direct, at Γ.", "The potential's strength c, which follows from the cell's mean of |∇ρ|/ρ, is 1.22. Becke and Johnson's own potential has c = 1.", "Band gap in r²SCAN+rVV10 itself, by our DFT code in the ground state: 1.06 eV, direct, at Γ."]}, "run_times": {"this_calculation": ["VASP, mBJ ground state and band-edge search (2 atoms, 6×6×6 k-mesh): 42 s on 16 vCPUs (Intel Xeon)."]}}